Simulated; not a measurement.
{"formula": "KF", "space_group": "Fm-3m", "property": "the gap in a hybrid made for molecules, with unscreened exchange at long range", "method": {"name": "a long-range corrected hybrid, starting from the crystal as relaxed in r²SCAN", "program": "dft", "settings": {"hybrid": "CAM-B3LYP"}, "run_in": "CAM-B3LYP", "as_run": ["The DFT code calculated the crystal as relaxed in r²SCAN, with no atom moved, in CAM-B3LYP, which has 19% exact exchange at short range and 65% at long range, with parameters fitted to molecules."], "in_general": "CAM-B3LYP (Yanai et al., 2004) and LC-ωPBE (Vydrov and Scuseria, 2006) lack a crystal's screening. Spin–orbit coupling and zero-point motion are left out. Allowing for those, in our tests CAM-B3LYP's gaps were 1 to 3 eV too wide in semiconductors and main-group oxides, and LC-ωPBE's 4 to 5, reaching 5 and 7 with partly filled d shells. CAM-B3LYP was within about 1 eV in alkali halides and alkaline-earth fluorides. The DFT code gives the levels and the moments. Our own scripts find the band edges, taking levels between the k-mesh's points from a like hybrid of shorter range."}, "notes": ["The DFT code calculated the crystal as relaxed in r²SCAN, with no atom moved, in CAM-B3LYP, which has 19% exact exchange at short range and 65% at long range, with parameters fitted to molecules."], "structure": {"cell": {"a": 5.318}, "sites": [["K", "4a", 0, 0, 0], ["F", "4b", 0.5, 0.5, 0.5]], "relaxed_in": "r²SCAN", "starting_structure": "a measured one from the Crystallography Open Database"}, "values": {"band_gap_by_CAM-B3LYP_in_eV": 11.39}, "notes_on_the_results": {"notes": ["Band gap (CAM-B3LYP): 11.39 eV, direct, at Γ. r²SCAN's own gap is 6.91 eV, and direct."]}, "run_times": {"this_calculation": ["CAM-B3LYP single point (2 atoms, 5×5×5 k-mesh): 2 s on 16 vCPUs (Intel Xeon).", "The DFT code, double-range-separated hybrid single point with band energies (2 atoms, 5×5×5 k-mesh, bands at 4 k-points): 5 s on 16 vCPUs (Intel Xeon).", "Together these used 1.9 vCPU-minutes."]}}